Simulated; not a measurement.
{"subject": "A step of wet etching: the Si–N bond of Si(NH₂)₃–NH₂, attacked in water by HF with HCl, with 3 further water molecules", "context": "The cluster is a free molecule that stands for one site of silicon nitride, with no lattice to hold it. The etchant is met in HF–HCl cleans. Clusters and etchants are crossed systematically, so this needn't be a workable etch, and one step's rate isn't a film's etch rate.", "cluster_smiles": "N[Si:1](N)(N)[NH2:2]", "etchant_smiles": "[FH:3].Cl", "numbered_atoms": "1 is the centre, 2 leaves it, and 3 or an atom like it attacks. Protons on N, O, S and halogens are free to move, so the names are of the starting forms.", "total_charge": 0, "method": {"search": "A learned potential (OrbMol-v2), with a correction for the solvent that we fitted to DFT, searched at random for the complexes, intermediates and saddles, with protons passing directly or by way of the other molecules. It kept only paths on which the named etchant breaks the named bond, though a water may bind the centre too, and which leave the cluster's other bonds whole. So an attack by another of the molecules, on another bond or on a capping group may be faster. Most of that search ran on a quicker network that we taught to copy the potential, which then refined the lowest. All structures are closed shells, so no path by way of radicals, or of the solid's own electrons and holes, was searched.", "structures_and_vibrations": "B3LYP-D4 in PySCF, in a C-PCM continuum of water with SMD's radii (but at least 2 Å for metals), then converged the lowest candidates, followed each saddle downhill to both its ends by relaxations in short steps, and gave the vibrations, by differences of its forces. Its basis is def2-SVP on H to F, and def2-TZVP on heavier atoms without the main groups' f functions, with diffuse functions on N, chalcogens and halogens. Every structure, vibration and energy here is from DFT or beyond. ", "energies": "Final energies are single points by PySCF, in the def2-TZVPD basis with density fitting, in SMD's continuum of water at 25 °C, with SMD18's radii for Br and I and at least 2 Å for each metal. Elements past Kr have def2's scalar-relativistic core potentials, and there is no other relativity, no spin–orbit coupling and no counterpoise correction. The second continuum is C-PCM, with 1.2 times the van der Waals radii (1.32 Å for H, and at least 2.4 Å for metals) and no surface tensions. The values in a vacuum are on the same structures. There most ions with two or more negative charges don't bind their last electrons, which only the basis holds in. CCSD(T) is a composite estimate of its basis limit in a vacuum, with ωB97M-V's solvation energy added: Hartree–Fock in quadruple zeta, MP2's correlation extrapolated from triple and quadruple zeta (both by PySCF), and Psi4's DLPNO-CCSD(T) less its local MP2 in triple zeta, with its normal cut-offs, but for a tight one on pairs and looser ones on triples. The bases are jun-cc-pV(n+d)Z for H, B to F and Al to Cl, cc-pwCVnZ for the d block, and aug-cc-pwCVnZ less its highest diffuse shell for the heavier p block, with core potentials from Cu on. The d block's outer cores and the heavier p block's d shells are correlated, and other cores are frozen. On 14 small reactions of ours, the local approximation was 0.014 eV (0.6% of their mean size) from canonical CCSD(T) on average, and at most 0.04 eV (3%), and bound every complex a little too weakly.", "charges_and_bond_orders": "Charges, Wiberg's bond orders (both in intrinsic atomic orbitals) and frontier levels are ωB97M-V's in SMD. Atoms are numbered by their lines in that point's own structure, and angles are in degrees.", "free_energies": "A free energy adds to each method's energy the zero-point and thermal terms of a rigid rotor and harmonic oscillator, with Grimme's free-rotor entropy for soft modes, at 1 mol/L. Each state is the lowest arrangement that was found for it, with no symmetry number or entropy of conformers, so values are for one bond. Changes of conformer and of hydrogen bonds, the moves of protons away from an intermediate's centre or within the reactants' and products' complexes, and a metal's uptake of water are all taken to be fast.", "barriers_and_rates": "The barrier is the largest rise in free energy along the path, from the separate reactants, their complex, or any intermediate that is reached before that rise's top. B3LYP-D4, with estimated thermal terms, judges which minima off the path are so reached. But where such a minimum seemed deep enough to raise the barrier, and its way in lay within about 30 kJ/mol of that top, ωB97M-V at 25 °C settles it for all methods. Every method's barrier is along the path that is lowest by ωB97M-V, which needn't be its own lowest. Rates are Eyring's, with no tunnelling or recrossing. The continuum is that of pure water at 25 °C at every temperature, which is a rough stand-in for a hot or concentrated bath, and its own entropy is counted in the energy. Bringing molecules together costs a gas's entropy here, so a barrier from the separate reactants probably grows too fast with temperature, by roughly 15 kJ/mol in 100 K, and these rates give no reliable activation energy."}, "known_errors": "These calculations missed their check against measurements, in every method. On 31 measured rates of molecules in water, ωB97M-V's barriers are 13 kJ/mol (17%) off on average, which is over a hundredfold in rate. It orders 49 of 53 clearly different pairs of molecules' rates rightly, but its differences are about as far off as the measured ones are large. Against 19 etch rates of Si, Ge and their compounds, each taken as one site's barrier, it's 27 kJ/mol (30%) off, and orders only 16 of 21 clear pairs rightly, so it doesn't predict selectivities. Its 22 activation energies are 30 kJ/mol (51%) too low on average. No molecule tested an oxidation, fluoride's attack on Si, or any bond of Si or Ge but Si–O, and nothing tested HfO₂, ZrO₂, a low-k film or any III–V compound but AlN. For Si–N bonds, ωB97M-V's barriers are 38 kJ/mol (40%) too low on average against six etch rates of silicon nitride, and they wrongly make it faster than silica in dilute HF. In our own tests, three new searches in place of the one, with an earlier and less thorough way of following them up, moved 102 barriers by 4 kJ/mol (6%) on average, 13 of them by over 10, and by at most 26. Converging and vibrating the structures again in a triple-zeta basis on every atom moved 21 smaller cases' barriers by 1.2 kJ/mol (1.4%) on average, and by at most 4. The forces leave out the grid's response. Adding it, on a finer grid, moved 34 structures' free energies by 0.3 kJ/mol on average (0.4% of a typical barrier), and by at most 3.", "separate_reactants": {"about": "The zero of every level is the cluster alone at 1 mol/L, and the etchant together with its waters at 1 mol/L, each in the continuum. That leaves out the coming together of Cl⁻, H₃O⁺ and HF from a dilute bath, whose free energy is +45 kJ/mol by ωB97M-V at 1 mol/L, from three waters round each.", "cluster": {"centre": "Si2", "centre's_charge": 1.73, "centre's_neighbours": [{"atoms": "Si2–N5", "group": "NH₂, which leaves", "length_ang": 1.724, "bond_order": 0.8, "charge": -1.06, "hydrogen_bonds_accepted": 0}, {"atoms": "Si2–N1", "group": "NH₂", "length_ang": 1.724, "bond_order": 0.8, "charge": -1.06, "hydrogen_bonds_accepted": 0, "angle_from_the_leaving_atom": 103}, {"atoms": "Si2–N3", "group": "NH₂", "length_ang": 1.724, "bond_order": 0.8, "charge": -1.06, "hydrogen_bonds_accepted": 0, "angle_from_the_leaving_atom": 103}, {"atoms": "Si2–N4", "group": "NH₂", "length_ang": 1.724, "bond_order": 0.8, "charge": -1.06, "hydrogen_bonds_accepted": 0, "angle_from_the_leaving_atom": 123}], "highest_filled_eV": -9.204, "lowest_empty_eV": 0.841}, "etchant_with_its_waters": {"molecules": "Cl⁻ + HF + H₃O⁺ + 2 H₂O", "highest_filled_eV": -9.801, "imaginary_modes_counted_as_real_per_cm": ["38i"]}}, "mechanism": "associative: the centre takes a new group, and the bond breaks afterwards", "lowest_path_found": [{"point": "the reactants' complex", "molecules": "SiH₁₀N₄²⁺ + F⁻ + Cl⁻ + 3 H₂O", "free_energy_at_25_C_kJ_per_mol": {"ωB97M-V": -44.7, "PBE0-D3(BJ)": -50.2, "r²SCAN-D4": -46.6, "LC-ωPBE-D3(BJ)": -49.1, "CCSD(T)": -43.2, "ωB97M-V in C-PCM": -45.9}, "energy_without_thermal_terms_by_ωB97M-V_kJ_per_mol": -119.0, "centre": "Si2", "centre's_charge": 1.8, "centre's_neighbours": [{"atoms": "Si2–N5", "group": "NH₂, which leaves", "length_ang": 1.672, "bond_order": 0.94, "charge": -1.03, "hydrogen_bonds_accepted": 0}, {"atoms": "Si2–N1", "group": "NH₃", "length_ang": 1.813, "bond_order": 0.59, "charge": -0.82, "hydrogen_bonds_accepted": 0, "angle_from_the_leaving_atom": 105}, {"atoms": "Si2–N3", "group": "NH₂", "length_ang": 1.671, "bond_order": 0.94, "charge": -1.04, "hydrogen_bonds_accepted": 0, "angle_from_the_leaving_atom": 115}, {"atoms": "Si2–N4", "group": "NH₃", "length_ang": 1.811, "bond_order": 0.6, "charge": -0.83, "hydrogen_bonds_accepted": 0, "angle_from_the_leaving_atom": 116}]}, {"point": "saddle 1", "what": "Between the two ends of its descents, Si2–F6 forms.", "unstable_mode_per_cm": "148i", "that_mode_mostly_changes": ["Si2–F6"], "free_energy_at_25_C_kJ_per_mol": {"ωB97M-V": -28.8, "PBE0-D3(BJ)": -23.7, "r²SCAN-D4": -26.6, "LC-ωPBE-D3(BJ)": -27.6, "CCSD(T)": -27.8, "ωB97M-V in C-PCM": -27.5}, "energy_without_thermal_terms_by_ωB97M-V_kJ_per_mol": -108.1, "centre": "Si2", "centre's_charge": 1.79, "centre's_neighbours": [{"atoms": "Si2–N5", "group": "NH₂, which leaves", "length_ang": 1.697, "bond_order": 0.86, "charge": -1.05, "hydrogen_bonds_accepted": 0}, {"atoms": "Si2–N1", "group": "NH₃", "length_ang": 1.828, "bond_order": 0.58, "charge": -0.79, "hydrogen_bonds_accepted": 0, "angle_from_the_leaving_atom": 100}, {"atoms": "Si2–N3", "group": "NH₂", "length_ang": 1.67, "bond_order": 0.95, "charge": -1.02, "hydrogen_bonds_accepted": 0, "angle_from_the_leaving_atom": 108}, {"atoms": "Si2–N4", "group": "NH₃", "length_ang": 1.832, "bond_order": 0.57, "charge": -0.79, "hydrogen_bonds_accepted": 0, "angle_from_the_leaving_atom": 107}, {"atoms": "Si2–F6", "group": "F", "length_ang": 2.458, "bond_order": 0.13, "charge": -0.71, "hydrogen_bonds_accepted": 2, "angle_from_the_leaving_atom": 172}]}, {"point": "intermediate 1", "what": "an adduct", "molecules": "SiH₁₀N₄F⁺ + Cl⁻ + 3 H₂O", "free_energy_at_25_C_kJ_per_mol": {"ωB97M-V": -128.7, "PBE0-D3(BJ)": -121.3, "r²SCAN-D4": -124.1, "LC-ωPBE-D3(BJ)": -126.4, "CCSD(T)": -135.4, "ωB97M-V in C-PCM": -129.7}, "energy_without_thermal_terms_by_ωB97M-V_kJ_per_mol": -213.1, "note": "It's the same molecule as intermediate 2, but for its conformer and any protons away from the centre, with a like group named as the one that leaves. So no saddle need be crossed between them.", "centre": "Si2", "centre's_charge": 1.78, "centre's_neighbours": [{"atoms": "Si2–N5", "group": "NH₂, which leaves", "length_ang": 1.731, "bond_order": 0.78, "charge": -1.02, "hydrogen_bonds_accepted": 1}, {"atoms": "Si2–N1", "group": "NH₃", "length_ang": 1.971, "bond_order": 0.44, "charge": -0.76, "hydrogen_bonds_accepted": 0, "angle_from_the_leaving_atom": 90}, {"atoms": "Si2–N3", "group": "NH₃", "length_ang": 1.922, "bond_order": 0.49, "charge": -0.78, "hydrogen_bonds_accepted": 0, "angle_from_the_leaving_atom": 92}, {"atoms": "Si2–N4", "group": "NH₂", "length_ang": 1.706, "bond_order": 0.85, "charge": -1.04, "hydrogen_bonds_accepted": 0, "angle_from_the_leaving_atom": 129}, {"atoms": "Si2–F6", "group": "F", "length_ang": 1.654, "bond_order": 0.56, "charge": -0.61, "hydrogen_bonds_accepted": 0, "angle_from_the_leaving_atom": 113}]}, {"point": "intermediate 2", "what": "an adduct", "molecules": "SiH₁₀N₄F⁺ + Cl⁻ + 3 H₂O", "free_energy_at_25_C_kJ_per_mol": {"ωB97M-V": -128.2, "PBE0-D3(BJ)": -120.3, "r²SCAN-D4": -123.4, "LC-ωPBE-D3(BJ)": -125.8, "CCSD(T)": -136.4, "ωB97M-V in C-PCM": -126.3}, "energy_without_thermal_terms_by_ωB97M-V_kJ_per_mol": -212.0, "note": "It's the same molecule as intermediate 1, but for its conformer and any protons away from the centre, with a like group named as the one that leaves. So no saddle need be crossed between them.", "centre": "Si2", "centre's_charge": 1.78, "centre's_neighbours": [{"atoms": "Si2–N5", "group": "NH₃, which leaves", "length_ang": 1.944, "bond_order": 0.47, "charge": -0.77, "hydrogen_bonds_accepted": 0}, {"atoms": "Si2–N1", "group": "NH₃", "length_ang": 1.942, "bond_order": 0.47, "charge": -0.77, "hydrogen_bonds_accepted": 0, "angle_from_the_leaving_atom": 172}, {"atoms": "Si2–N3", "group": "NH₂", "length_ang": 1.702, "bond_order": 0.86, "charge": -1.04, "hydrogen_bonds_accepted": 0, "angle_from_the_leaving_atom": 92}, {"atoms": "Si2–N4", "group": "NH₂", "length_ang": 1.733, "bond_order": 0.77, "charge": -1.02, "hydrogen_bonds_accepted": 1, "angle_from_the_leaving_atom": 91}, {"atoms": "Si2–F6", "group": "F", "length_ang": 1.659, "bond_order": 0.55, "charge": -0.6, "hydrogen_bonds_accepted": 1, "angle_from_the_leaving_atom": 87}]}, {"point": "saddle 2", "what": "Between the two ends of its descents, Si2–N5 breaks.", "unstable_mode_per_cm": "116i", "that_mode_mostly_changes": ["Si2–N5"], "free_energy_at_25_C_kJ_per_mol": {"ωB97M-V": -87.5, "PBE0-D3(BJ)": -80.1, "r²SCAN-D4": -80.2, "LC-ωPBE-D3(BJ)": -81.6, "CCSD(T)": -93.2, "ωB97M-V in C-PCM": -89.9}, "energy_without_thermal_terms_by_ωB97M-V_kJ_per_mol": -146.4, "centre": "Si2", "centre's_charge": 1.89, "centre's_neighbours": [{"atoms": "Si2–N5", "group": "NH₃, which leaves", "length_ang": 3.036, "bond_order": 0.06, "charge": -0.87, "hydrogen_bonds_accepted": 0}, {"atoms": "Si2–N1", "group": "NH₂", "length_ang": 1.698, "bond_order": 0.84, "charge": -1.02, "hydrogen_bonds_accepted": 1, "angle_from_the_leaving_atom": 78}, {"atoms": "Si2–N3", "group": "NH₂", "length_ang": 1.678, "bond_order": 0.89, "charge": -1.05, "hydrogen_bonds_accepted": 0, "angle_from_the_leaving_atom": 78}, {"atoms": "Si2–N4", "group": "NH₃", "length_ang": 1.809, "bond_order": 0.57, "charge": -0.81, "hydrogen_bonds_accepted": 0, "angle_from_the_leaving_atom": 72}, {"atoms": "Si2–F6", "group": "F", "length_ang": 1.617, "bond_order": 0.62, "charge": -0.59, "hydrogen_bonds_accepted": 0, "angle_from_the_leaving_atom": 172}]}, {"point": "the products' complex", "molecules": "SiH₈N₃OF + NH₄⁺ + Cl⁻ + 2 H₂O", "free_energy_at_25_C_kJ_per_mol": {"ωB97M-V": -161.4, "PBE0-D3(BJ)": -155.6, "r²SCAN-D4": -160.0, "LC-ωPBE-D3(BJ)": -158.8, "CCSD(T)": -168.2, "ωB97M-V in C-PCM": -170.5}, "energy_without_thermal_terms_by_ωB97M-V_kJ_per_mol": -244.6, "centre": "Si2", "centre's_charge": 1.81, "centre's_neighbours": [{"atoms": "Si2–N5", "group": "NH₄, which leaves", "length_ang": 3.759, "bond_order": 0, "charge": -0.62, "hydrogen_bonds_accepted": 0}, {"atoms": "Si2–N1", "group": "NH₃", "length_ang": 2.03, "bond_order": 0.4, "charge": -0.78, "hydrogen_bonds_accepted": 0}, {"atoms": "Si2–N3", "group": "NH₂", "length_ang": 1.717, "bond_order": 0.82, "charge": -1.05, "hydrogen_bonds_accepted": 0}, {"atoms": "Si2–N4", "group": "NH₂", "length_ang": 1.755, "bond_order": 0.72, "charge": -1.02, "hydrogen_bonds_accepted": 1}, {"atoms": "Si2–F6", "group": "F", "length_ang": 1.704, "bond_order": 0.49, "charge": -0.66, "hydrogen_bonds_accepted": 0}, {"atoms": "Si2–O10", "group": "OH", "length_ang": 1.687, "bond_order": 0.67, "charge": -0.89, "hydrogen_bonds_accepted": 1}]}], "barrier": {"at_25_C_kJ_per_mol": {"ωB97M-V": 41.3, "PBE0-D3(BJ)": 41.2, "r²SCAN-D4": 43.9, "LC-ωPBE-D3(BJ)": 44.8, "CCSD(T)": 43.2, "ωB97M-V in C-PCM": 39.8}, "range_over_the_methods_kJ_per_mol": 5.0, "that_range_as_percent_of_ωB97M-V's_barrier": 12, "by_ωB97M-V_it_runs": "from intermediate 1 to saddle 2", "its_parts_by_ωB97M-V_kJ_per_mol": {"energy_in_a_vacuum": 50.6, "the_continuum": 16.1, "zero_point_energy": -17.8, "thermal_enthalpy": 4.8, "minus_T_times_entropy": -12.4}, "the_same_rise_by_the_structures'_B3LYP-D4_kJ_per_mol": 28.5}, "rates": [{"celsius": 25, "barrier_by_ωB97M-V_kJ_per_mol": 41.3, "log10_of_the_rate_per_second_with_1_mol_per_L_of_etchant_with_its_parts_together": {"ωB97M-V": 5.6, "PBE0-D3(BJ)": 5.6, "r²SCAN-D4": 5.1, "LC-ωPBE-D3(BJ)": 4.9, "CCSD(T)": 5.2, "ωB97M-V in C-PCM": 5.8}}, {"celsius": 80, "barrier_by_ωB97M-V_kJ_per_mol": 39.4, "log10_of_the_rate_per_second_with_1_mol_per_L_of_etchant_with_its_parts_together": {"ωB97M-V": 7.0, "PBE0-D3(BJ)": 7.1, "r²SCAN-D4": 6.6, "LC-ωPBE-D3(BJ)": 6.5, "CCSD(T)": 6.8, "ωB97M-V in C-PCM": 7.3}}], "another_path": {"mechanism": "associative: the centre takes a new group, and the bond breaks afterwards", "points": ["the reactants' complex", {"point": "saddle 3", "what": "Between the two ends of its descents, Si2–F6 forms.", "unstable_mode_per_cm": "161i", "that_mode_mostly_changes": ["Si2–F6"], "free_energy_at_25_C_kJ_per_mol": {"ωB97M-V": -27.4, "PBE0-D3(BJ)": -22.9, "r²SCAN-D4": -25.3, "LC-ωPBE-D3(BJ)": -26.9, "CCSD(T)": -26.2, "ωB97M-V in C-PCM": -27.5}, "energy_without_thermal_terms_by_ωB97M-V_kJ_per_mol": -105.0, "centre": "Si2", "centre's_charge": 1.79, "centre's_neighbours": [{"atoms": "Si2–N5", "group": "NH₃, which leaves", "length_ang": 1.833, "bond_order": 0.56, "charge": -0.79, "hydrogen_bonds_accepted": 0}, {"atoms": "Si2–N1", "group": "NH₂", "length_ang": 1.704, "bond_order": 0.85, "charge": -1.06, "hydrogen_bonds_accepted": 0, "angle_from_the_leaving_atom": 105}, {"atoms": "Si2–N3", "group": "NH₂", "length_ang": 1.673, "bond_order": 0.94, "charge": -1.02, "hydrogen_bonds_accepted": 0, "angle_from_the_leaving_atom": 115}, {"atoms": "Si2–N4", "group": "NH₃", "length_ang": 1.821, "bond_order": 0.6, "charge": -0.79, "hydrogen_bonds_accepted": 0, "angle_from_the_leaving_atom": 106}, {"atoms": "Si2–F6", "group": "F", "length_ang": 2.394, "bond_order": 0.15, "charge": -0.7, "hydrogen_bonds_accepted": 2, "angle_from_the_leaving_atom": 74}]}, "intermediate 2", "saddle 2", "the products' complex"], "barrier_at_25_C_kJ_per_mol": {"ωB97M-V": 41.3, "PBE0-D3(BJ)": 41.2, "r²SCAN-D4": 43.9, "LC-ωPBE-D3(BJ)": 44.8, "CCSD(T)": 43.2, "ωB97M-V in C-PCM": 39.8}}, "ways_into_side_wells": [{"from": "intermediate 2", "to": "an adduct", "point": "saddle 4", "what": "Between the two ends of its descents, Si2–O10 forms.", "unstable_mode_per_cm": "58i", "that_mode_mostly_changes": ["Si2–O10"], "free_energy_at_25_C_kJ_per_mol": {"ωB97M-V": -77.4, "PBE0-D3(BJ)": -67.8, "r²SCAN-D4": -72.3, "LC-ωPBE-D3(BJ)": -73.0, "CCSD(T)": -80.1, "ωB97M-V in C-PCM": -79.9}, "energy_without_thermal_terms_by_ωB97M-V_kJ_per_mol": -167.2, "centre": "Si2", "centre's_charge": 1.78, "centre's_neighbours": [{"atoms": "Si2–N5", "group": "NH₃, which leaves", "length_ang": 1.954, "bond_order": 0.46, "charge": -0.76, "hydrogen_bonds_accepted": 0}, {"atoms": "Si2–N1", "group": "NH₃", "length_ang": 1.931, "bond_order": 0.49, "charge": -0.76, "hydrogen_bonds_accepted": 0, "angle_from_the_leaving_atom": 160}, {"atoms": "Si2–N3", "group": "NH₂", "length_ang": 1.768, "bond_order": 0.73, "charge": -1.0, "hydrogen_bonds_accepted": 1, "angle_from_the_leaving_atom": 92}, {"atoms": "Si2–N4", "group": "NH₂", "length_ang": 1.752, "bond_order": 0.73, "charge": -1.02, "hydrogen_bonds_accepted": 1, "angle_from_the_leaving_atom": 99}, {"atoms": "Si2–F6", "group": "F", "length_ang": 1.68, "bond_order": 0.54, "charge": -0.62, "hydrogen_bonds_accepted": 0, "angle_from_the_leaving_atom": 85}, {"atoms": "Si2–O10", "group": "OH₂", "length_ang": 2.449, "bond_order": 0.16, "charge": -0.75, "hydrogen_bonds_accepted": 0, "angle_from_the_leaving_atom": 79}]}, {"from": "an adduct", "to": "an adduct", "point": "saddle 5", "what": "Between the two ends of its descents, H13 moves from O10 to O8 and H26 moves from O8 to N3.", "unstable_mode_per_cm": "1056i", "that_mode_mostly_changes": ["N3–H26", "O8–H26"], "free_energy_at_25_C_kJ_per_mol": {"ωB97M-V": -69.2, "PBE0-D3(BJ)": -73.6, "r²SCAN-D4": -82.2, "LC-ωPBE-D3(BJ)": -76.5, "CCSD(T)": -71.1, "ωB97M-V in C-PCM": -73.2}, "energy_without_thermal_terms_by_ωB97M-V_kJ_per_mol": -151.8, "centre": "Si2", "centre's_charge": 1.77, "centre's_neighbours": [{"atoms": "Si2–N5", "group": "NH₂, which leaves", "length_ang": 1.798, "bond_order": 0.67, "charge": -1.0, "hydrogen_bonds_accepted": 1}, {"atoms": "Si2–N1", "group": "NH₃", "length_ang": 1.967, "bond_order": 0.46, "charge": -0.76, "hydrogen_bonds_accepted": 0, "angle_from_the_leaving_atom": 93}, {"atoms": "Si2–N3", "group": "NH₂", "length_ang": 1.86, "bond_order": 0.59, "charge": -0.9, "hydrogen_bonds_accepted": 1, "angle_from_the_leaving_atom": 96}, {"atoms": "Si2–N4", "group": "NH₃", "length_ang": 1.993, "bond_order": 0.45, "charge": -0.76, "hydrogen_bonds_accepted": 0, "angle_from_the_leaving_atom": 175}, {"atoms": "Si2–F6", "group": "F", "length_ang": 1.693, "bond_order": 0.51, "charge": -0.64, "hydrogen_bonds_accepted": 0, "angle_from_the_leaving_atom": 94}, {"atoms": "Si2–O10", "group": "OH₂", "length_ang": 1.867, "bond_order": 0.44, "charge": -0.74, "hydrogen_bonds_accepted": 0, "angle_from_the_leaving_atom": 90}], "other_changing_bonds": [{"atoms": "N3–H26", "length_ang": 1.339, "bond_order": 0.4}, {"atoms": "O8–H13", "length_ang": 1.437, "bond_order": 0.25}, {"atoms": "O8–H26", "length_ang": 1.184, "bond_order": 0.46}, {"atoms": "O10–H13", "length_ang": 1.065, "bond_order": 0.59}]}, {"from": "an adduct", "to": "an adduct", "point": "saddle 6", "what": "Between the two ends of its descents, Si2–F6 breaks.", "unstable_mode_per_cm": "156i", "that_mode_mostly_changes": ["Si2–F6"], "free_energy_at_25_C_kJ_per_mol": {"ωB97M-V": -77.1, "PBE0-D3(BJ)": -72.1, "r²SCAN-D4": -75.3, "LC-ωPBE-D3(BJ)": -81.0, "CCSD(T)": -77.6, "ωB97M-V in C-PCM": -73.1}, "energy_without_thermal_terms_by_ωB97M-V_kJ_per_mol": -170.0, "centre": "Si2", "centre's_charge": 1.77, "centre's_neighbours": [{"atoms": "Si2–N5", "group": "NH₂, which leaves", "length_ang": 1.726, "bond_order": 0.8, "charge": -1.02, "hydrogen_bonds_accepted": 1}, {"atoms": "Si2–N1", "group": "NH₃", "length_ang": 1.927, "bond_order": 0.49, "charge": -0.77, "hydrogen_bonds_accepted": 0, "angle_from_the_leaving_atom": 95}, {"atoms": "Si2–N3", "group": "NH₃", "length_ang": 1.894, "bond_order": 0.53, "charge": -0.77, "hydrogen_bonds_accepted": 0, "angle_from_the_leaving_atom": 106}, {"atoms": "Si2–N4", "group": "NH₃", "length_ang": 1.937, "bond_order": 0.48, "charge": -0.77, "hydrogen_bonds_accepted": 0, "angle_from_the_leaving_atom": 95}, {"atoms": "Si2–F6", "group": "F", "length_ang": 2.542, "bond_order": 0.11, "charge": -0.75, "hydrogen_bonds_accepted": 1, "angle_from_the_leaving_atom": 174}, {"atoms": "Si2–O10", "group": "OH", "length_ang": 1.675, "bond_order": 0.71, "charge": -0.93, "hydrogen_bonds_accepted": 0, "angle_from_the_leaving_atom": 112}]}], "net_reaction": {"about": "That bond's reaction with the neutral reagent, between separate molecules in the continuum with no explicit water, each at 1 mol/L but for water, which is pure. Against eight measured equilibria, ωB97M-V's net reactions are 28 kJ/mol (109%) too favourable for the four in which HF replaces a borate's OH, and 6 (47%) off on average for the rest. Against the NBS tables (Wagman et al., J. Phys. Chem. Ref. Data 11, Suppl. 2, 1982), ωB97M-V in SMD hydrates a lone HF 14 kJ/mol (43%) too weakly, and a water 4 kJ/mol (16%) too strongly, which by itself makes the side with HF too high.", "smiles": "F + N[Si](N)(N)N >> N + N[Si](N)(N)F", "free_energy_at_25_C_kJ_per_mol": {"ωB97M-V": -97.4, "PBE0-D3(BJ)": -93.3, "r²SCAN-D4": -100.8, "LC-ωPBE-D3(BJ)": -94.6, "CCSD(T)": -95.3, "ωB97M-V in C-PCM": -98.0}, "energy_without_thermal_terms_by_ωB97M-V_kJ_per_mol": -91.0}, "other_saddles_or_held_points": {"about": "These are the structures' own B3LYP-D4 energies, with no thermal terms, above the reactants' complex. None is on the paths above.", "list": [{"between": ["the products' complex", "an adduct"], "is_a_saddle": true, "energy_kJ_per_mol": -41.3, "changing_bonds_ang": ["Si–N 3.05"]}, {"between": ["an adduct", "an adduct"], "is_a_saddle": true, "energy_kJ_per_mol": -16.1, "changing_bonds_ang": ["N–H 1.47", "F–H 1.23", "O–H 1.10", "O–H 1.13"]}, {"between": ["an adduct", "an adduct"], "is_a_saddle": true, "energy_kJ_per_mol": 2.8, "changing_bonds_ang": ["N–H 1.34", "O–H 1.18", "O–H 1.42", "O–H 1.07"]}, {"between": ["an adduct", "an adduct"], "is_a_saddle": true, "energy_kJ_per_mol": 12.7, "changing_bonds_ang": ["F–H 1.33", "O–H 1.22", "O–H 1.07", "O–H 1.20"]}, {"between": ["the reactants' complex", "an adduct"], "is_a_saddle": true, "energy_kJ_per_mol": 35.4, "changing_bonds_ang": ["Si–O 2.76"]}]}, "starts_in_the_search": 8890, "series": ["Si–NH₂, with NH₂ or OH on the centre, in which what changes is the number of OH groups on the centre", "Si–NH₂, with NH₂ or F on the centre, in which what changes is the number of F groups on the centre", "Si–NH₂, with NH₂ or NHSiH₃ on the centre, in which what changes is the number of NHSiH₃ groups on the centre", "Si(NH₂)₃ bound to N, in which what changes is the group that leaves", "Si(NH₂)₃–NH₂ with each etchant"], "structures_ang": {"the separate cluster": ["N -1.198 -1.166 0.421", "Si 0.000 -0.001 -0.001", "N 0.064 1.573 0.702", "N -0.334 0.322 -1.661", "N 1.466 -0.730 0.536", "H -1.166 -1.616 1.333", "H -2.162 -1.032 0.125", "H -0.646 2.262 0.464", "H 0.356 1.682 1.670", "H -0.529 -0.448 -2.296", "H 0.169 1.063 -2.143", "H 2.333 -0.197 0.517", "H 1.647 -1.711 0.332"], "the reactants' complex": ["N -0.700 -0.378 -1.187", "Si -0.316 -1.615 0.080", "N -1.620 -2.233 0.922", "N 0.551 -0.567 1.276", "N 0.614 -2.764 -0.701", "F 2.176 1.179 0.228", "Cl -1.944 0.587 2.878", "O -1.747 1.894 0.014", "O 0.631 3.261 0.085", "O 1.766 0.468 -2.229", "H 0.165 -0.049 -1.695", "H -1.152 0.490 -0.777", "H 0.765 3.804 0.876", "H -2.200 -2.986 0.560", "H -0.142 -0.049 1.871", "H 1.227 0.155 0.848", "H 1.206 -2.550 -1.501", "H -0.927 2.446 0.073", "H -1.898 1.576 0.934", "H -1.344 -0.748 -1.899", "H 0.843 -3.660 -0.275", "H 1.724 1.248 -2.802", "H 1.108 -1.138 1.926", "H 1.266 2.497 0.177", "H -2.080 -1.679 1.648", "H 2.029 0.811 -1.329"], "saddle 1": ["N -1.071 -0.101 -1.843", "Si -0.749 -1.405 -0.602", "N 0.449 -2.552 -0.790", "N -0.667 -0.504 0.991", "N -2.241 -2.213 -0.639", "F 1.273 -0.020 -0.794", "Cl -2.266 2.134 0.063", "O 2.146 -0.157 1.667", "O 0.875 2.550 -0.360", "O 1.957 2.610 2.147", "H -1.635 -0.434 -2.634", "H -0.176 0.265 -2.195", "H -0.097 2.571 -0.229", "H 1.437 -2.322 -0.811", "H 0.301 -0.359 1.353", "H -1.193 -1.014 1.712", "H -3.117 -1.716 -0.783", "H 2.178 0.785 1.945", "H 2.036 -0.110 0.685", "H -1.576 0.713 -1.410", "H -2.387 -3.062 -0.097", "H 2.778 3.123 2.126", "H -1.121 0.436 0.914", "H 1.062 1.595 -0.565", "H 0.228 -3.501 -1.084", "H 1.578 2.688 1.232"], "intermediate 1": ["N -1.873 1.038 -1.912", "Si -0.699 -0.219 -0.949", "N 0.552 -1.446 -0.156", "N -1.939 -1.390 -0.947", "N -0.350 1.001 0.228", "F 0.289 -0.140 -2.273", "Cl 1.266 0.488 3.291", "O 2.031 2.257 -0.689", "O -0.314 -2.102 2.577", "O 3.029 0.003 0.694", "H -2.716 1.296 -1.387", "H -1.388 1.913 -2.136", "H 2.572 0.146 1.554", "H 0.718 -2.261 -0.754", "H -2.887 -1.222 -1.272", "H -1.844 -2.307 -0.519", "H -1.022 1.754 0.372", "H 0.053 0.742 1.134", "H 2.822 0.818 0.186", "H -2.192 0.651 -2.806", "H 1.146 1.911 -0.396", "H 2.165 3.070 -0.178", "H 0.141 -1.283 2.895", "H -1.259 -1.906 2.665", "H 1.475 -1.010 0.016", "H 0.224 -1.801 0.762"], "intermediate 2": ["N -0.032 1.575 -1.610", "Si 0.734 -0.005 -0.780", "N 1.623 -0.404 -2.177", "N 1.251 0.935 0.581", "N 1.264 -1.646 0.119", "F -0.822 -0.575 -0.695", "Cl -0.495 -2.154 2.881", "O -2.117 -2.949 0.296", "O -2.242 2.203 0.221", "O -0.972 0.957 2.353", "H -0.786 1.958 -1.007", "H -0.469 1.361 -2.513", "H -1.019 0.002 2.582", "H 2.257 -1.195 -2.236", "H -0.162 0.997 1.783", "H 1.970 0.558 1.197", "H 1.030 -2.474 -0.439", "H 2.270 -1.702 0.310", "H -1.811 -2.213 -0.259", "H 0.643 2.327 -1.782", "H 0.776 -1.769 1.028", "H -1.914 1.744 1.031", "H 1.418 1.933 0.454", "H -2.422 3.111 0.503", "H 1.691 0.198 -2.992", "H -1.664 -2.776 1.153"], "saddle 2": ["N -2.057 0.141 0.925", "Si -1.028 -0.030 -0.415", "N -1.442 -0.959 -1.749", "N 0.635 -0.346 0.223", "N -1.013 -2.827 0.765", "F -0.818 1.455 -1.022", "Cl 2.017 2.046 1.846", "O 2.447 -0.193 -1.922", "O 2.812 2.420 -1.173", "O -1.049 2.226 2.722", "H -2.982 0.534 0.740", "H -2.152 -0.664 1.543", "H -1.134 -0.707 -2.686", "H -1.716 -1.935 -1.678", "H 0.642 -1.238 0.732", "H 1.323 -0.418 -0.570", "H -1.415 1.524 2.139", "H -0.420 -3.500 0.273", "H -0.896 -3.023 1.762", "H 2.546 2.375 -0.223", "H 1.006 0.403 0.854", "H 2.600 0.773 -1.761", "H 1.994 -0.239 -2.777", "H 2.173 3.027 -1.580", "H -0.095 2.238 2.492", "H -1.977 -3.085 0.540"], "the products' complex": ["N 2.116 0.304 1.298", "Si 0.712 -1.081 0.818", "N 1.405 -2.105 2.010", "N 1.238 -0.941 -0.851", "N -0.119 1.371 -1.907", "F -0.477 -2.237 0.424", "Cl 0.280 3.039 0.813", "O -3.033 -0.253 0.422", "O -2.869 0.685 -2.131", "O -0.480 0.028 1.259", "H 2.161 0.450 2.312", "H 1.909 1.229 0.896", "H -0.264 0.987 1.238", "H 1.085 -3.060 2.132", "H 2.215 -0.716 -1.038", "H 0.964 -1.715 -1.455", "H 0.292 1.740 -2.769", "H 0.396 0.498 -1.597", "H -2.990 0.315 -1.218", "H 3.061 0.042 1.001", "H -0.034 2.074 -1.145", "H -2.098 -0.173 0.752", "H -1.127 1.142 -2.062", "H -3.039 -0.058 -2.730", "H 2.245 -1.906 2.543", "H -3.551 0.342 0.984"], "saddle 3": ["N 1.858 1.032 -1.832", "Si 0.687 0.006 -1.137", "N 0.157 -0.988 -2.374", "N -0.402 1.237 -0.353", "N 1.549 -0.860 0.229", "F -0.991 -1.301 -0.039", "Cl 2.849 1.057 2.351", "O -0.271 1.316 2.416", "O -1.275 -1.247 2.551", "O -3.068 0.078 -0.738", "H 2.204 1.850 -1.336", "H 2.583 0.644 -2.432", "H 0.411 -0.808 -3.341", "H -0.517 -1.733 -2.243", "H -1.400 1.043 -0.570", "H -0.197 2.185 -0.691", "H 2.336 -1.409 -0.141", "H 0.919 -1.509 0.717", "H -1.235 -1.317 1.559", "H 1.970 -0.206 0.945", "H 0.705 1.248 2.541", "H -0.345 1.270 0.706", "H -2.216 -1.295 2.776", "H -0.623 0.411 2.600", "H -3.296 -0.092 -1.664", "H -2.393 -0.611 -0.503"], "saddle 4": ["N 0.189 1.598 0.081", "Si 0.623 -0.241 0.481", "N -1.016 -0.696 0.001", "N 1.559 -0.640 -0.945", "N 0.873 -1.895 1.489", "F 1.884 0.358 1.415", "Cl -2.796 1.947 1.440", "O -1.608 -0.239 -2.695", "O 0.797 1.198 -2.963", "O -0.454 0.333 2.604", "H -0.741 1.890 0.433", "H 0.187 1.746 -0.937", "H 0.113 0.909 3.140", "H -1.291 -1.665 0.168", "H 1.219 -1.438 -1.481", "H 2.562 -0.757 -0.801", "H 1.860 -2.060 1.713", "H 0.541 -2.725 0.988", "H -2.442 0.254 -2.676", "H 0.875 2.251 0.470", "H 0.366 -1.861 2.380", "H -1.267 0.868 2.418", "H 1.226 0.584 -2.311", "H -0.100 0.803 -3.043", "H -1.769 -0.107 0.366", "H -1.392 -0.416 -1.733"], "saddle 5": ["N 0.899 -0.032 1.658", "Si 0.212 0.554 -0.090", "N -0.705 1.134 -1.600", "N -1.326 1.213 0.993", "N 1.604 -0.158 -0.978", "F 0.984 2.035 0.186", "Cl -1.825 -1.690 2.559", "O -2.125 -0.854 -2.139", "O 3.453 -1.354 0.624", "O -0.669 -1.091 -0.153", "H 1.113 0.771 2.257", "H 0.255 -0.637 2.193", "H -1.372 -1.150 -0.951", "H -1.232 2.001 -1.475", "H -1.074 2.059 1.513", "H -2.144 1.458 0.427", "H 2.123 0.543 -1.509", "H 1.331 -0.884 -1.642", "H -3.052 -0.690 -1.908", "H 1.779 -0.555 1.549", "H 2.804 -0.947 -0.040", "H -1.110 -1.418 0.683", "H -1.664 0.522 1.682", "H 3.342 -2.312 0.529", "H -0.057 1.316 -2.370", "H -1.543 0.167 -1.998"], "saddle 6": ["N -1.761 -0.142 -1.064", "Si 0.017 -0.543 -0.438", "N -0.225 0.905 0.759", "N 1.644 -0.917 0.542", "N 0.824 0.117 -1.814", "F -1.368 -1.307 1.552", "Cl -2.021 3.104 -0.790", "O 1.063 3.000 -1.658", "O 0.595 -1.926 3.074", "O -0.263 -2.186 -0.598", "H -1.963 -0.633 -1.941", "H -2.438 -0.486 -0.374", "H -0.778 1.689 0.351", "H -0.755 0.537 1.563", "H 2.162 -1.670 0.077", "H 1.437 -1.262 1.502", "H 0.319 0.117 -2.701", "H 1.784 -0.177 -1.989", "H 1.063 2.014 -1.711", "H -1.965 0.866 -1.211", "H 0.636 -1.302 3.814", "H -0.824 -2.486 0.141", "H 2.295 -0.129 0.639", "H -0.250 -1.702 2.584", "H 0.642 1.321 1.114", "H 0.132 3.199 -1.424"]}, "run_times": ["search by a learned potential (OrbMol-v2) plus a model of solvation (26 atoms): 618 s on 32 vCPUs (Intel Xeon).", "convergence of saddles, with the descents to their ends, by B3LYP-D4 in C-PCM water, in PySCF, 12 runs (26 atoms): 231 to 966 s each on 8 vCPUs (AMD EPYC, Intel Xeon).", "relaxation of the lowest candidates by B3LYP-D4 in C-PCM water, in PySCF, 4 runs (26 atoms): 240 to 368 s each on 8 vCPUs (AMD EPYC, Intel Xeon).", "vibrations by B3LYP-D4 in C-PCM water, in PySCF, 10 runs (26 atoms): 610 to 949 s each on 16 vCPUs (AMD EPYC, Intel Xeon).", "def2-TZVPD single points in PySCF, in four functionals in SMD water, and in ωB97M-V also in C-PCM and a vacuum, 19 runs (2 to 26 atoms): 11 to 843 s each on 4 vCPUs (AMD EPYC).", "search by a learned potential (OrbMol-v2) plus a model of solvation, 5 runs (11 to 13 atoms): 117 to 255 s each on 16 vCPUs (AMD EPYC, Intel Xeon).", "relaxation of the lowest candidates by B3LYP-D4 in C-PCM water, in PySCF, 10 runs (2 to 13 atoms): 12 to 258 s each on 4 vCPUs (AMD EPYC, Intel Xeon).", "vibrations by B3LYP-D4 in C-PCM water, in PySCF, 6 runs (2 to 13 atoms): 7 to 189 s each on 4 vCPUs (AMD EPYC).", "search by a learned potential (OrbMol-v2) plus a model of solvation, 2 runs (2 to 4 atoms): 11 to 14 s each on 4 vCPUs (AMD EPYC)."]}